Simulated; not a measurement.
{"series": "Core levels after adsorption of GeCl4 on the metals, nitrides and oxides that meet in selective deposition", "what_changes": "the surface", "about": "These values are gathered from the members' own records, and the series may have further members that aren't given here. A pair of members is compared in the methods that have both. The methods disagree on it if two put it in opposite orders, each by more than any stated margin, and it's otherwise too close to tell if one is within that margin. Signs are counted likewise. A percentage is null where the mean size is within the margin. Agreement between methods doesn't show that they're right.", "quantities": [{"quantity": "Ge 3d5/2 binding energy from the Fermi level, in eV", "methods_and_checks": ["Plane-wave PAW DFT in VASP 6.6.1, as the difference of total energies with and without a core hole, corrected on a surface for the hole's periodic images. Each functional takes the same structure, which r²SCAN+rVV10 in our DFT code relaxed, mostly from a learned potential's proposal. Each element's binding energies are tied to one measured line, so the functionals' agreement on their size shows little, and it's their changes between members that test them. The runs have a frozen core, and on our test molecules r²SCAN's 2p shifts of Al, Si, P and S were on average 6 to 7% larger than all-electron PySCF's, by up to 0.6 eV, and some metals' were off by as large a share or more. A small shift whose initial- and final-state parts nearly cancel can be off by a larger one. A member with unlike atoms of an element gives the sort that its note names. Unless the quantity names an element, that atom can be of another element from one member to the next, as the one that binds comes first. Outside metals each face has its own zero, its vacuum level, so a change of binding energy between faces includes that of their potentials, and spectra wouldn't show it as it stands. Members can differ in their site and coverage, and their own records have the known errors."], "members": [{"member": "Ru(0001), with a quarter layer of O in hcp hollows (2×2)", "note": "3d5/2 of Ge in GeCl4, bonded to 4 Cl; its sort is unchecked against measurements", "r²SCAN": 31.4, "RPBE": 31.29, "PBEsol": 31.23}, {"member": "bare TiN(100)", "note": "3d5/2 of Ge in GeCl4, bonded to 4 Cl; its own record has a doubt; its sort is unchecked against measurements", "r²SCAN": 30.77, "RPBE": 30.78, "PBEsol": 30.74}], "agreement": {"margin": 0.1, "all methods": {"on_each_member's_sign": {"agree": 2, "disagree": 0}, "on_each_pair's_order": {"agree": 1, "disagree": 0}}, "RPBE against r²SCAN": {"on_each_member's_sign": {"agree": 2, "disagree": 0}, "on_each_pair's_order": {"agree": 1, "disagree": 0}, "mean_difference": -0.05, "mean_absolute_difference_as_percent_of_the_mean_size": 0.2, "mean_absolute_difference_in_changes_between_members_as_percent_of_their_mean_size": 19.0}, "PBEsol against r²SCAN": {"on_each_member's_sign": {"agree": 2, "disagree": 0}, "on_each_pair's_order": {"agree": 1, "disagree": 0}, "mean_difference": -0.1, "mean_absolute_difference_as_percent_of_the_mean_size": 0.3, "mean_absolute_difference_in_changes_between_members_as_percent_of_their_mean_size": 22.2}}}, {"quantity": "shift from free GeCl4's Ge bonded to 4 Cl, in eV", "methods_and_checks": ["Plane-wave PAW DFT in VASP 6.6.1, as the difference of total energies with and without a core hole, corrected on a surface for the hole's periodic images. Each functional takes the same structure, which r²SCAN+rVV10 in our DFT code relaxed, mostly from a learned potential's proposal. Each element's binding energies are tied to one measured line, so the functionals' agreement on their size shows little, and it's their changes between members that test them. The runs have a frozen core, and on our test molecules r²SCAN's 2p shifts of Al, Si, P and S were on average 6 to 7% larger than all-electron PySCF's, by up to 0.6 eV, and some metals' were off by as large a share or more. A small shift whose initial- and final-state parts nearly cancel can be off by a larger one. A member with unlike atoms of an element gives the sort that its note names. Unless the quantity names an element, that atom can be of another element from one member to the next, as the one that binds comes first. Outside metals each face has its own zero, its vacuum level, so a change of binding energy between faces includes that of their potentials, and spectra wouldn't show it as it stands. Members can differ in their site and coverage, and their own records have the known errors."], "members": [{"member": "Ru(0001), with a quarter layer of O in hcp hollows (2×2)", "note": "3d5/2 of Ge in GeCl4, bonded to 4 Cl; counted from free GeCl4's Ge bonded to 4 Cl; its sort is unchecked against measurements", "r²SCAN": -2.8, "RPBE": -2.92, "PBEsol": -2.72}, {"member": "bare TiN(100)", "note": "3d5/2 of Ge in GeCl4, bonded to 4 Cl; counted from free GeCl4's Ge bonded to 4 Cl; its own record has a doubt; its sort is unchecked against measurements", "r²SCAN": -5.94, "RPBE": -5.82, "PBEsol": -5.61}, {"member": "β-Si₃N₄(0001) with 6.0 NH₂ and 6.0 NH per nm²", "note": "3d5/2 of Ge in GeCl4, bonded to 4 Cl, and to N of the surface; counted from free GeCl4's Ge bonded to 4 Cl; its own record has a doubt; its sort is unchecked against measurements", "r²SCAN": -4.01, "HSE06": -4.0, "PBEsol": -3.98}, {"member": "hydroxylated monoclinic HfO₂(-111), with 2.3 terminal OH and 2.3 bridging OH per nm²", "note": "3d5/2 of Ge in GeCl4, bonded to 4 Cl, and to 2 O of the surface; counted from free GeCl4's Ge bonded to 4 Cl; its sort is unchecked against measurements", "r²SCAN": -2.57, "HSE06": -2.5, "PBEsol": -2.59}], "agreement": {"margin": 0.1, "all methods": {"on_each_member's_sign": {"agree": 4, "disagree": 0}, "on_each_pair's_order": {"agree": 6, "disagree": 0}}, "PBEsol against r²SCAN": {"on_each_member's_sign": {"agree": 4, "disagree": 0}, "on_each_pair's_order": {"agree": 6, "disagree": 0}, "mean_difference": 0.105, "mean_absolute_difference_as_percent_of_the_mean_size": 3.0, "mean_absolute_difference_in_changes_between_members_as_percent_of_their_mean_size": 9.7}, "RPBE against r²SCAN": {"on_each_member's_sign": {"agree": 2, "disagree": 0}, "on_each_pair's_order": {"agree": 1, "disagree": 0}, "mean_difference": 0.0, "mean_absolute_difference_as_percent_of_the_mean_size": 2.7, "mean_absolute_difference_in_changes_between_members_as_percent_of_their_mean_size": 7.6}, "HSE06 against r²SCAN": {"on_each_member's_sign": {"agree": 2, "disagree": 0}, "on_each_pair's_order": {"agree": 1, "disagree": 0}, "mean_difference": 0.04, "mean_absolute_difference_as_percent_of_the_mean_size": 1.2, "mean_absolute_difference_in_changes_between_members_as_percent_of_their_mean_size": 4.2}}}, {"quantity": "Cl 2p3/2 binding energy from the Fermi level, in eV", "methods_and_checks": ["Plane-wave PAW DFT in VASP 6.6.1, as the difference of total energies with and without a core hole, corrected on a surface for the hole's periodic images. Each functional takes the same structure, which r²SCAN+rVV10 in our DFT code relaxed, mostly from a learned potential's proposal. Each element's binding energies are tied to one measured line, so the functionals' agreement on their size shows little, and it's their changes between members that test them. The runs have a frozen core, and on our test molecules r²SCAN's 2p shifts of Al, Si, P and S were on average 6 to 7% larger than all-electron PySCF's, by up to 0.6 eV, and some metals' were off by as large a share or more. A small shift whose initial- and final-state parts nearly cancel can be off by a larger one. A member with unlike atoms of an element gives the sort that its note names. Unless the quantity names an element, that atom can be of another element from one member to the next, as the one that binds comes first. Outside metals each face has its own zero, its vacuum level, so a change of binding energy between faces includes that of their potentials, and spectra wouldn't show it as it stands. Members can differ in their site and coverage, and their own records have the known errors."], "members": [{"member": "Ru(0001), with a quarter layer of O in hcp hollows (2×2)", "note": "2p3/2 of Cl in GeCl4, bonded to Ge, and to Ru of the surface; its sort is unchecked against measurements", "r²SCAN": 199.58, "RPBE": 199.49, "PBEsol": 199.5}, {"member": "bare TiN(100)", "note": "2p3/2 of Cl in GeCl4, bonded to Ge, and to Ti of the surface; its own record has a doubt; its sort is unchecked against measurements", "r²SCAN": 198.88, "RPBE": 198.82, "PBEsol": 198.81}], "agreement": {"margin": 0.1, "all methods": {"on_each_member's_sign": {"agree": 2, "disagree": 0}, "on_each_pair's_order": {"agree": 1, "disagree": 0}}, "RPBE against r²SCAN": {"on_each_member's_sign": {"agree": 2, "disagree": 0}, "on_each_pair's_order": {"agree": 1, "disagree": 0}, "mean_difference": -0.075, "mean_absolute_difference_as_percent_of_the_mean_size": 0.0, "mean_absolute_difference_in_changes_between_members_as_percent_of_their_mean_size": 4.3}, "PBEsol against r²SCAN": {"on_each_member's_sign": {"agree": 2, "disagree": 0}, "on_each_pair's_order": {"agree": 1, "disagree": 0}, "mean_difference": -0.075, "mean_absolute_difference_as_percent_of_the_mean_size": 0.0, "mean_absolute_difference_in_changes_between_members_as_percent_of_their_mean_size": 1.4}}}, {"quantity": "shift from free GeCl4's Cl bonded to Ge, in eV", "methods_and_checks": ["Plane-wave PAW DFT in VASP 6.6.1, as the difference of total energies with and without a core hole, corrected on a surface for the hole's periodic images. Each functional takes the same structure, which r²SCAN+rVV10 in our DFT code relaxed, mostly from a learned potential's proposal. Each element's binding energies are tied to one measured line, so the functionals' agreement on their size shows little, and it's their changes between members that test them. The runs have a frozen core, and on our test molecules r²SCAN's 2p shifts of Al, Si, P and S were on average 6 to 7% larger than all-electron PySCF's, by up to 0.6 eV, and some metals' were off by as large a share or more. A small shift whose initial- and final-state parts nearly cancel can be off by a larger one. A member with unlike atoms of an element gives the sort that its note names. Unless the quantity names an element, that atom can be of another element from one member to the next, as the one that binds comes first. Outside metals each face has its own zero, its vacuum level, so a change of binding energy between faces includes that of their potentials, and spectra wouldn't show it as it stands. Members can differ in their site and coverage, and their own records have the known errors."], "members": [{"member": "Ru(0001), with a quarter layer of O in hcp hollows (2×2)", "note": "2p3/2 of Cl in GeCl4, bonded to Ge, and to Ru of the surface; counted from free GeCl4's Cl bonded to Ge; its sort is unchecked against measurements", "r²SCAN": -1.73, "RPBE": -1.9, "PBEsol": -1.7}, {"member": "bare TiN(100)", "note": "2p3/2 of Cl in GeCl4, bonded to Ge, and to Ti of the surface; counted from free GeCl4's Cl bonded to Ge; its own record has a doubt; its sort is unchecked against measurements", "r²SCAN": -4.93, "RPBE": -4.96, "PBEsol": -4.79}, {"member": "β-Si₃N₄(0001) with 6.0 NH₂ and 6.0 NH per nm²", "note": "2p3/2 of Cl in GeCl4, bonded to Ge; the mean of 2 at -4.94 and 2 at -3.95 in r²SCAN; counted from free GeCl4's Cl bonded to Ge; its own record has a doubt; its sort is unchecked against measurements", "r²SCAN": -4.44, "HSE06": -4.48, "PBEsol": -4.37}, {"member": "hydroxylated monoclinic HfO₂(-111), with 2.3 terminal OH and 2.3 bridging OH per nm²", "note": "2p3/2 of Cl in GeCl4, bonded to Ge, and to Hf of the surface; counted from free GeCl4's Cl bonded to Ge; its sort is unchecked against measurements", "r²SCAN": -2.75, "HSE06": -2.75, "PBEsol": -2.73}], "agreement": {"margin": 0.1, "all methods": {"on_each_member's_sign": {"agree": 4, "disagree": 0}, "on_each_pair's_order": {"agree": 6, "disagree": 0}}, "PBEsol against r²SCAN": {"on_each_member's_sign": {"agree": 4, "disagree": 0}, "on_each_pair's_order": {"agree": 6, "disagree": 0}, "mean_difference": 0.065, "mean_absolute_difference_as_percent_of_the_mean_size": 1.9, "mean_absolute_difference_in_changes_between_members_as_percent_of_their_mean_size": 3.5}, "RPBE against r²SCAN": {"on_each_member's_sign": {"agree": 2, "disagree": 0}, "on_each_pair's_order": {"agree": 1, "disagree": 0}, "mean_difference": -0.1, "mean_absolute_difference_as_percent_of_the_mean_size": 3.0, "mean_absolute_difference_in_changes_between_members_as_percent_of_their_mean_size": 4.4}, "HSE06 against r²SCAN": {"on_each_member's_sign": {"agree": 2, "disagree": 0}, "on_each_pair's_order": {"agree": 1, "disagree": 0}, "mean_difference": -0.02, "mean_absolute_difference_as_percent_of_the_mean_size": 0.6, "mean_absolute_difference_in_changes_between_members_as_percent_of_their_mean_size": 2.4}}}, {"quantity": "shift from the substrate's own line, of a surface atom that the species has changed, in eV", "methods_and_checks": ["Plane-wave PAW DFT in VASP 6.6.1, as the difference of total energies with and without a core hole, corrected on a surface for the hole's periodic images. Each functional takes the same structure, which r²SCAN+rVV10 in our DFT code relaxed, mostly from a learned potential's proposal. Each element's binding energies are tied to one measured line, so the functionals' agreement on their size shows little, and it's their changes between members that test them. The runs have a frozen core, and on our test molecules r²SCAN's 2p shifts of Al, Si, P and S were on average 6 to 7% larger than all-electron PySCF's, by up to 0.6 eV, and some metals' were off by as large a share or more. A small shift whose initial- and final-state parts nearly cancel can be off by a larger one. A member with unlike atoms of an element gives the sort that its note names. Unless the quantity names an element, that atom can be of another element from one member to the next, as the one that binds comes first. Outside metals each face has its own zero, its vacuum level, so a change of binding energy between faces includes that of their potentials, and spectra wouldn't show it as it stands. Members can differ in their site and coverage, and their own records have the known errors."], "members": [{"member": "Ru(0001), with a quarter layer of O in hcp hollows (2×2)", "note": "3d5/2 of surface Ru bonded to 9 Ru, and to Cl of the species; its sort is unchecked against measurements", "r²SCAN": -0.4, "RPBE": -0.37, "PBEsol": -0.33}, {"member": "bare TiN(100)", "note": "2p3/2 of surface Ti bonded to 5 N, and to Cl of the species; its own record has a doubt; its sort is unchecked against measurements", "r²SCAN": 0.28, "RPBE": 0.23, "PBEsol": 0.23}, {"member": "β-Si₃N₄(0001) with 6.0 NH₂ and 6.0 NH per nm²", "note": "1s of surface N bonded to H and Si, and to Ge of the species; its own record has a doubt; its sort is unchecked against measurements", "r²SCAN": 0.89, "HSE06": 0.9, "PBEsol": 0.85}, {"member": "hydroxylated monoclinic HfO₂(-111), with 2.3 terminal OH and 2.3 bridging OH per nm²", "note": "4f7/2 of surface Hf bonded to 6 O, and to Cl of the species; its sort is unchecked against measurements", "r²SCAN": 0.3, "HSE06": 0.33, "PBEsol": 0.27}], "agreement": {"margin": 0.1, "all methods": {"on_each_member's_sign": {"agree": 4, "disagree": 0}, "on_each_pair's_order": {"agree": 5, "disagree": 0, "too_close_to_tell": 1}}, "PBEsol against r²SCAN": {"on_each_member's_sign": {"agree": 4, "disagree": 0}, "on_each_pair's_order": {"agree": 5, "disagree": 0, "too_close_to_tell": 1}, "mean_difference": -0.0125, "mean_absolute_difference_as_percent_of_the_mean_size": 10.2, "mean_absolute_difference_in_changes_between_members_as_percent_of_their_mean_size": 9.5}, "RPBE against r²SCAN": {"on_each_member's_sign": {"agree": 2, "disagree": 0}, "on_each_pair's_order": {"agree": 1, "disagree": 0}, "mean_difference": -0.01, "mean_absolute_difference_as_percent_of_the_mean_size": 11.8, "mean_absolute_difference_in_changes_between_members_as_percent_of_their_mean_size": 11.8}, "HSE06 against r²SCAN": {"on_each_member's_sign": {"agree": 2, "disagree": 0}, "on_each_pair's_order": {"agree": 1, "disagree": 0}, "mean_difference": 0.02, "mean_absolute_difference_as_percent_of_the_mean_size": 3.4, "mean_absolute_difference_in_changes_between_members_as_percent_of_their_mean_size": 3.4}}}, {"quantity": "Ge 3d5/2 binding energy from the clean face's vacuum level, in eV", "methods_and_checks": ["Plane-wave PAW DFT in VASP 6.6.1, as the difference of total energies with and without a core hole, corrected on a surface for the hole's periodic images. Each functional takes the same structure, which r²SCAN+rVV10 in our DFT code relaxed, mostly from a learned potential's proposal. Each element's binding energies are tied to one measured line, so the functionals' agreement on their size shows little, and it's their changes between members that test them. The runs have a frozen core, and on our test molecules r²SCAN's 2p shifts of Al, Si, P and S were on average 6 to 7% larger than all-electron PySCF's, by up to 0.6 eV, and some metals' were off by as large a share or more. A small shift whose initial- and final-state parts nearly cancel can be off by a larger one. A member with unlike atoms of an element gives the sort that its note names. Unless the quantity names an element, that atom can be of another element from one member to the next, as the one that binds comes first. Outside metals each face has its own zero, its vacuum level, so a change of binding energy between faces includes that of their potentials, and spectra wouldn't show it as it stands. Members can differ in their site and coverage, and their own records have the known errors."], "members": [{"member": "β-Si₃N₄(0001) with 6.0 NH₂ and 6.0 NH per nm²", "note": "3d5/2 of Ge in GeCl4, bonded to 4 Cl, and to N of the surface; its own record has a doubt; its sort is unchecked against measurements", "r²SCAN": 35.41, "HSE06": 35.52, "PBEsol": 35.28}, {"member": "hydroxylated monoclinic HfO₂(-111), with 2.3 terminal OH and 2.3 bridging OH per nm²", "note": "3d5/2 of Ge in GeCl4, bonded to 4 Cl, and to 2 O of the surface; its sort is unchecked against measurements", "r²SCAN": 36.85, "HSE06": 37.02, "PBEsol": 36.66}], "agreement": {"margin": 0.1, "all methods": {"on_each_member's_sign": {"agree": 2, "disagree": 0}, "on_each_pair's_order": {"agree": 1, "disagree": 0}}, "HSE06 against r²SCAN": {"on_each_member's_sign": {"agree": 2, "disagree": 0}, "on_each_pair's_order": {"agree": 1, "disagree": 0}, "mean_difference": 0.14, "mean_absolute_difference_as_percent_of_the_mean_size": 0.4, "mean_absolute_difference_in_changes_between_members_as_percent_of_their_mean_size": 4.2}, "PBEsol against r²SCAN": {"on_each_member's_sign": {"agree": 2, "disagree": 0}, "on_each_pair's_order": {"agree": 1, "disagree": 0}, "mean_difference": -0.16, "mean_absolute_difference_as_percent_of_the_mean_size": 0.4, "mean_absolute_difference_in_changes_between_members_as_percent_of_their_mean_size": 4.2}}}, {"quantity": "Cl 2p3/2 binding energy from the clean face's vacuum level, in eV", "methods_and_checks": ["Plane-wave PAW DFT in VASP 6.6.1, as the difference of total energies with and without a core hole, corrected on a surface for the hole's periodic images. Each functional takes the same structure, which r²SCAN+rVV10 in our DFT code relaxed, mostly from a learned potential's proposal. Each element's binding energies are tied to one measured line, so the functionals' agreement on their size shows little, and it's their changes between members that test them. The runs have a frozen core, and on our test molecules r²SCAN's 2p shifts of Al, Si, P and S were on average 6 to 7% larger than all-electron PySCF's, by up to 0.6 eV, and some metals' were off by as large a share or more. A small shift whose initial- and final-state parts nearly cancel can be off by a larger one. A member with unlike atoms of an element gives the sort that its note names. Unless the quantity names an element, that atom can be of another element from one member to the next, as the one that binds comes first. Outside metals each face has its own zero, its vacuum level, so a change of binding energy between faces includes that of their potentials, and spectra wouldn't show it as it stands. Members can differ in their site and coverage, and their own records have the known errors."], "members": [{"member": "β-Si₃N₄(0001) with 6.0 NH₂ and 6.0 NH per nm²", "note": "2p3/2 of Cl in GeCl4, bonded to Ge; the mean of 2 at 201.59 and 2 at 202.57 in r²SCAN; its own record has a doubt; its sort is unchecked against measurements", "r²SCAN": 202.08, "HSE06": 202.05, "PBEsol": 202.13}, {"member": "hydroxylated monoclinic HfO₂(-111), with 2.3 terminal OH and 2.3 bridging OH per nm²", "note": "2p3/2 of Cl in GeCl4, bonded to Ge, and to Hf of the surface; its sort is unchecked against measurements", "r²SCAN": 203.77, "HSE06": 203.79, "PBEsol": 203.78}], "agreement": {"margin": 0.1, "all methods": {"on_each_member's_sign": {"agree": 2, "disagree": 0}, "on_each_pair's_order": {"agree": 1, "disagree": 0}}, "HSE06 against r²SCAN": {"on_each_member's_sign": {"agree": 2, "disagree": 0}, "on_each_pair's_order": {"agree": 1, "disagree": 0}, "mean_difference": -0.005, "mean_absolute_difference_as_percent_of_the_mean_size": 0.0, "mean_absolute_difference_in_changes_between_members_as_percent_of_their_mean_size": 3.0}, "PBEsol against r²SCAN": {"on_each_member's_sign": {"agree": 2, "disagree": 0}, "on_each_pair's_order": {"agree": 1, "disagree": 0}, "mean_difference": 0.03, "mean_absolute_difference_as_percent_of_the_mean_size": 0.0, "mean_absolute_difference_in_changes_between_members_as_percent_of_their_mean_size": 2.4}}}]}